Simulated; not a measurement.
{"formula": "RbYSe2", "space_group": "R-3m", "property": "orbital make-up of the electronic states", "method": {"name": "r²SCAN+rVV10, with Löwdin's projections of the states", "program": "our DFT code", "known_error": "In our tests on 61 crystals, our DFT code and VASP agreed within 0.05 eV on a centre and 1 point on a share nine times in ten, but another choice of orbitals often changes a share by 10 to 60% of itself, and typically moves a centre by 0.1 eV, or by 0.3 for an early metal's d and 0.7 for a metal's p."}, "notes": ["Our DFT code projects the states on free atoms' orbitals, made orthogonal by Löwdin's method, and our own script averages over energy, so counts and shares are approximate.", "A shell's centre is the mean energy of the middle 80% of its filled states, over all its element's atoms, and its marks are the means around their 10% and 90% points. Its count includes its share of the bonds, so a formally empty shell has one too.", "Energies are from the valence-band top, and states are counted down to −17 eV. A shell may have gaps between its marks, so its centre is a mean and needn't be a level. Weight in a distant band can pull a mark far out, and the centre too.", "The shares of the highest filled and the lowest empty state are means over any states that are degenerate with them. Those within 0.3 eV can differ, since a flatter band nearby can outweigh that state.", "The rest of the states lies in shells that aren't named, such as most elements' outer s, or in no orbital, as between the atoms. Most metals' empty p shells aren't projected on, so their neighbours' counts and shares take in part of that weight.", "The d shell of Y is wide enough to take in part of the neighbours' states, so its weight in the filled states can be too high.", "These states are calculated without spin–orbit coupling, which would split Rb 4p and Se 4p.", "The remaining notes are on the crystal's structure and ground state.", "The gap in r²SCAN+rVV10 is typically 20 to 30% too narrow, by our tests."], "structure": {"cell": {"a": 4.201, "c": 23.678}, "sites": [["Rb", "3a", 0, 0, 0], ["Y", "3b", 0, 0, 0.5], ["Se", "6c", 0, 0, 0.2326]], "relaxed_in": "r²SCAN+rVV10", "starting_structure": "a calculated one, made by putting other elements into a structure from the Materials Project or the Crystallography Open Database and relaxing it with the learned potential PET-OMat"}, "values": {"filled_shells": {"Rb 4p": {"electrons_per_atom": 6.0, "centre_eV": -10.48, "lower_mark_eV": -10.9, "upper_mark_eV": -10.3}, "Y 4d": {"electrons_per_atom": 1.7, "centre_eV": null, "lower_mark_eV": null, "upper_mark_eV": -1.1}, "Se 4p": {"electrons_per_atom": 4.9, "centre_eV": -1.51, "lower_mark_eV": -2.6, "upper_mark_eV": -0.6}}, "shares_within_0.3_eV_of_the_valence_band_top_percent": {"Se 4p": 95, "Y 4d": 3, "the rest": 2}, "shares_within_0.3_eV_of_the_conduction_band_bottom_percent": {"Y 4d": 74, "Se 4p": 7, "the rest": 18}, "shares_of_the_highest_filled_state_percent": {"Se 4p": 99, "the rest": 1}, "shares_of_the_lowest_empty_state_percent": {"Y 4d": 75, "Se 4p": 6, "the rest": 20}}, "ground_state": {"method": "r²SCAN+rVV10", "program": "our DFT code", "energy_above_hull_meV_per_atom": 0, "magnetic_order": "none"}, "notes_on_the_results": {"notes": ["Part of Y 4d lies far down, among the s bands, which pull its lower mark down to −10.6 eV, and can pull its centre too, which comes out at −2.55 eV, so neither is given as a value.", "The highest energy at which Rb 4p holds most of the states is −10.03 eV, and the next band begins 6.85 eV above that."]}, "run_times": {"this_property": ["Our DFT code, r²SCAN+rVV10 single point with density of states (4 atoms, 7×7×7 k-mesh, 16×16×16 k-mesh for the density of states): 9 s on 16 vCPUs (Intel Xeon)."]}}